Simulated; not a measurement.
{"material": "amorphous Y₉₄Si₆ oxide", "family": "amorphous high-κ oxides", "design": {"base": "Y", "second": "Si", "second_percent": 6, "third": null, "third_percent": 0, "fourth": null, "fourth_percent": 0, "nitrogen": 0}, "nominal_atomic_percent": {"O": 60.47, "Si": 2.37, "Y": 37.15}, "method": "One cell of this glass, which learned potentials quenched from the melt and DFT then relaxed. One cell's values scatter about the glass's. Springs kept the hot anions from pairing. So fast a quench leaves more disorder than a real glass has, and the composition may really crystallise or unmix. VASP then calculated the cells in r²SCAN+rVV10 at one k-point, without spin. A cell counts as relaxed if no force is over 0.15 eV/Å. A learned potential proposes how the ions follow a strain or a field, and directions in which it slides are pinned. That can leave one cell's modulus a fifth too high. The moduli are Voigt's averages, an upper bound. Neighbours are counted within 1.32 times the cation's usual distance to its three nearest anions, and their means are over the cations. The mean bond length averages each kind of bond's median. The formation energy is from the elements' crystals and molecules, whose runs had their own cutoff and k-meshes, with no correction. The electrons' responses are plain r²SCAN's. The spectrum is of independent electrons on a finer mesh, with the empty bands raised by HSE06's shift. Tauc's line is fitted where α is 30,000 to 200,000 per cm, and no gap is given where it ends well below the cells' lowest transitions. The index is at 633 nm, from ε∞ in a finite field, with that spectrum's dispersion.", "check_against_measurements": {"summary": "Against measurements on dense films and bulk glasses of oxides and oxynitrides, this method's mean error, and its root-mean-square error in a change, were: density 1% low and 5% (45 cases); Young's modulus 18% low and 21% (29 cases); index 1% high and 3% (34 cases); dielectric constant κ 3% low and 37% (76 cases); Tauc gap 13% low and 23% (31 cases, and 1 with no value). Over amorphous materials of all sorts, they were 1% high and 2% for 50 bond lengths, and 1% high and 13% for 53 coordination numbers. No formation energy or thermal conductivity was compared.", "properties": {"density": {"bar": "met", "least_change_taken_as_resolved": "12%"}, "Young's modulus": {"bar": "missed, with an error in a change of 21% (23% among films), against a bar of 11% and 64% for predicting no change", "least_change_taken_as_resolved": "26%"}, "refractive index": {"bar": "missed, with an error in a change of 4.1% among films, against a bar of 3.5% and 19% for predicting no change", "least_change_taken_as_resolved": "7%"}, "dielectric constant κ": {"bar": "missed, with an error in a change of 37% (45% among films), against a bar of 15% and 90% for predicting no change", "least_change_taken_as_resolved": "57%"}, "Tauc gap": {"bar": "missed, with an error in a change of 23%, against a bar of 9% and 39% for predicting no change", "least_change_taken_as_resolved": "26%"}, "mean bond length": {"bar": "missed, with an error in a change of 2.7% among films, against a bar of 2% and 22% for predicting no change", "least_change_taken_as_resolved": "4%"}, "mean coordination number": {"bar": "missed, with an error in a change of 13% (15% among films), against a bar of 10% and 69% for predicting no change", "least_change_taken_as_resolved": "17%"}}}, "atoms_in_the_cell": {"O": 60, "Si": 3, "Y": 36}, "density_g_per_cm3": 5.027, "youngs_modulus_gpa": 102.755, "mean_coordination": 6.026, "mean_bond_length_angstrom": 2.252, "formation_energy_ev_per_atom": -3.747, "static_dielectric_constant": 20.28, "refractive_index": 1.972, "tauc_gap_ev": 5.239, "bulk_modulus_gpa": 102.203, "shear_modulus_gpa": 38.559, "electronic_dielectric_constant": 3.779, "hse06_gap_between_levels_at_gamma_ev": 5.231, "failures": [], "structure_from_the_learned_potential": {"cubic_cell_side_angstrom": 11.196, "positions_angstrom": {"O": [[9.822, 1.281, 9.328], [3.766, 9.888, 6.401], [0.75, 0.432, 0.25], [3.999, 5.771, 3.348], [8.934, 5.332, 0.954], [4.023, 8.274, 3.873], [6.586, 9.371, 7.31], [4.521, 4.137, 7.381], [1.876, 3.529, 8.731], [7.64, 2.71, 0.491], [8.85, 7.55, 5.077], [4.554, 9.708, 9.745], [8.518, 2.748, 2.96], [6.56, 5.05, 2.514], [4.924, 6.449, 0.705], [8.978, 0.551, 1.301], [10.367, 9.281, 1.089], [1.164, 0.871, 6.166], [7.881, 9.658, 10.752], [8.291, 6.496, 7.476], [10.564, 4.317, 9.665], [3.302, 1.09, 9.043], [4.761, 6.961, 8.041], [10.053, 8.017, 9.764], [6.265, 3.942, 9.635], [6.486, 9.762, 4.478], [2.597, 8.759, 0.413], [9.484, 9.672, 7.647], [1.41, 6.032, 0.836], [7.764, 7.688, 2.316], [3.861, 3.143, 3.045], [10.957, 4.639, 3.803], [3.442, 5.23, 10.046], [1.683, 7.004, 3.61], [9.329, 10.391, 3.829], [10.399, 6.834, 2.463], [6.431, 6.354, 5.591], [7.884, 3.611, 7.545], [3.39, 6.567, 5.685], [4.844, 3.388, 0.596], [6.158, 2.682, 4.601], [5.58, 9.203, 1.523], [8.434, 0.741, 6.276], [6.221, 0.584, 2.35], [1.773, 3.399, 0.642], [10.34, 2.802, 6.439], [1.404, 9.761, 2.976], [8.721, 5.034, 5.336], [3.432, 0.207, 3.676], [0.288, 6.051, 6.957], [1.986, 7.236, 8.94], [2.425, 3.787, 5.712], [3.723, 0.284, 0.72], [0.8, 1.61, 3.19], [0.584, 8.736, 5.845], [10.275, 2.755, 0.915], [6.2, 0.974, 9.468], [7.213, 6.706, 10.057], [4.6, 1.334, 6.451], [0.641, 10.362, 8.898]], "Si": [[8.033, 6.41, 5.875], [3.167, 6.909, 4.134], [8.87, 2.185, 1.452]], "Y": [[4.206, 3.142, 9.736], [2.607, 1.723, 2.0], [0.615, 2.958, 4.838], [0.239, 8.355, 8.006], [2.824, 5.545, 7.494], [0.888, 8.028, 1.699], [2.719, 2.09, 7.163], [10.88, 11.078, 2.44], [1.247, 5.448, 9.984], [7.66, 10.035, 2.486], [6.305, 5.338, 8.055], [5.039, 11.008, 7.972], [5.072, 8.215, 6.169], [10.083, 10.431, 10.44], [4.027, 7.518, 10.123], [7.79, 2.347, 9.38], [8.563, 5.67, 3.103], [7.919, 8.441, 8.846], [11.066, 4.675, 1.67], [10.416, 0.566, 7.318], [9.926, 4.632, 7.631], [4.474, 4.097, 4.956], [8.198, 2.718, 5.484], [1.999, 10.279, 5.146], [9.018, 7.524, 0.494], [3.588, 9.816, 2.157], [8.337, 9.814, 5.701], [5.689, 7.239, 2.542], [5.848, 10.838, 0.015], [0.374, 2.379, 10.34], [11.096, 6.851, 4.868], [5.33, 0.481, 4.576], [6.115, 2.772, 2.348], [6.775, 5.045, 0.228], [3.443, 4.878, 1.308], [2.424, 10.617, 10.256]]}}, "structure_relaxed_by_dft": {"cubic_cell_side_angstrom": 11.192, "positions_angstrom": {"O": [[9.819, 1.282, 9.322], [3.757, 9.882, 6.401], [0.76, 0.427, 0.258], [3.994, 5.767, 3.349], [8.928, 5.314, 0.966], [4.026, 8.278, 3.868], [6.58, 9.373, 7.302], [4.523, 4.126, 7.387], [1.868, 3.535, 8.722], [7.629, 2.692, 0.49], [8.848, 7.542, 5.072], [4.558, 9.711, 9.736], [8.52, 2.725, 2.965], [6.557, 5.043, 2.525], [4.93, 6.436, 0.705], [8.97, 0.535, 1.297], [10.349, 9.278, 1.097], [1.16, 0.882, 6.163], [7.874, 9.67, 10.734], [8.285, 6.498, 7.479], [10.564, 4.319, 9.672], [3.293, 1.09, 9.036], [4.774, 6.959, 8.046], [10.055, 8.025, 9.762], [6.277, 3.944, 9.635], [6.485, 9.737, 4.467], [2.606, 8.758, 0.412], [9.473, 9.666, 7.651], [1.416, 6.028, 0.849], [7.764, 7.683, 2.307], [3.853, 3.145, 3.041], [10.951, 4.642, 3.812], [3.443, 5.221, 10.045], [1.68, 7.02, 3.606], [9.331, 10.402, 3.837], [10.395, 6.831, 2.455], [6.421, 6.348, 5.587], [7.883, 3.612, 7.544], [3.381, 6.582, 5.692], [4.843, 3.375, 0.592], [6.152, 2.674, 4.595], [5.586, 9.196, 1.505], [8.408, 0.736, 6.281], [6.217, 0.574, 2.36], [1.763, 3.395, 0.641], [10.33, 2.793, 6.437], [1.411, 9.776, 2.958], [8.71, 5.019, 5.337], [3.441, 0.21, 3.678], [0.265, 6.07, 6.953], [1.991, 7.237, 8.939], [2.419, 3.8, 5.718], [3.726, 0.284, 0.714], [0.804, 1.612, 3.198], [0.567, 8.76, 5.836], [10.278, 2.735, 0.918], [6.178, 0.994, 9.456], [7.241, 6.708, 10.076], [4.588, 1.338, 6.438], [0.639, 10.369, 8.884]], "Si": [[8.027, 6.402, 5.876], [3.165, 6.912, 4.135], [8.865, 2.171, 1.451]], "Y": [[4.223, 3.131, 9.727], [2.606, 1.715, 1.997], [0.615, 2.958, 4.841], [0.238, 8.347, 7.999], [2.833, 5.548, 7.5], [0.887, 8.033, 1.696], [2.713, 2.098, 7.163], [10.875, 11.088, 2.431], [1.246, 5.453, 9.989], [7.667, 10.019, 2.482], [6.306, 5.335, 8.053], [5.034, 11.002, 7.964], [5.071, 8.214, 6.16], [10.077, 10.426, 10.435], [4.035, 7.521, 10.13], [7.789, 2.342, 9.368], [8.56, 5.678, 3.112], [7.905, 8.446, 8.845], [11.061, 4.665, 1.674], [10.412, 0.557, 7.315], [9.927, 4.624, 7.626], [4.476, 4.092, 4.954], [8.193, 2.714, 5.473], [2.0, 10.29, 5.136], [9.016, 7.506, 0.482], [3.597, 9.815, 2.156], [8.335, 9.802, 5.703], [5.69, 7.236, 2.542], [5.853, 10.849, 0.014], [0.383, 2.376, 10.332], [11.096, 6.864, 4.866], [5.347, 0.476, 4.576], [6.108, 2.769, 2.346], [6.78, 5.04, 0.235], [3.439, 4.876, 1.303], [2.428, 10.605, 10.249]]}}, "run_times": ["melt and quench on the learned potential PET-MAD-S 1.6 (with VASP's single points, to correct its pressure), 6 runs (99 to 101 atoms): 7,569 to 15,747 s each on 4 vCPUs (AMD EPYC).", "r²SCAN+rVV10 relaxation in VASP, 6 runs (99 to 101 atoms): 358 to 2,128 s each on 16 vCPUs (AMD EPYC, Intel Xeon).", "r²SCAN response to a field in VASP, 4 runs (99 to 101 atoms): 1,341 to 5,325 s each on 16 vCPUs (AMD EPYC, Intel Xeon).", "r²SCAN+rVV10 force constants in VASP, 4 runs (99 to 101 atoms): 892 to 1,316 s each on 16 vCPUs (AMD EPYC).", "r²SCAN+rVV10 elastic constants in VASP, 6 runs (99 to 101 atoms): 1,016 to 1,541 s each on 16 vCPUs (AMD EPYC, Intel Xeon).", "HSE06 levels in VASP, 4 runs (99 to 101 atoms): 350 to 491 s each on 16 vCPUs (AMD EPYC, Intel Xeon).", "r²SCAN optical spectrum in VASP, 4 runs (99 to 101 atoms): 808 to 1,700 s each on 16 vCPUs (AMD EPYC)."]}